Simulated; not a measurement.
{"formula": "Cs2RbTlO3", "space_group": "C2/m", "property": "Bader charges", "method": {"name": "r²SCAN+rVV10, with Bader's analysis of the density", "program": "our DFT code", "known_error": "In our tests on over 100 crystals, our DFT code's and VASP's mean charges of an element differed by 0.01 e in the median, and by about 0.3 e at most, in perchlorates, where our DFT code's match a calculation with all the electrons."}, "notes": ["A Bader charge is not an oxidation state: in a salt it's usually smaller, and in an alloy it also counts how the atoms share the space.", "Our own script averages the atoms' charges, and gives any maximum of the density on a bond between two like atoms of a non-metal or metalloid to those atoms.", "The values leave out spin–orbit coupling.", "The remaining notes are on the crystal's structure and ground state.", "The gap in r²SCAN+rVV10 is typically 20 to 30% too narrow, by our tests."], "structure": {"cell": {"a": 8.043, "b": 12.088, "c": 7.105, "beta": 101.2}, "sites": [["Cs", "4g", 0, 0.1898, 0], ["Cs", "4i", 0.3695, 0, 0.167], ["Rb", "4h", 0, 0.2477, 0.5], ["Tl", "4i", 0.1874, 0, 0.6421], ["O", "4i", 0.0827, 0, 0.327], ["O", "8j", 0.1911, 0.3521, 0.2436]], "relaxed_in": "r²SCAN+rVV10", "starting_structure": "a calculated one, made by putting other elements into a structure from the Materials Project or the Crystallography Open Database and relaxing it with the learned potential PET-OMat"}, "values": {"mean_charges_e": {"Cs": 0.81, "Rb": 0.82, "Tl": 1.26, "O": -1.23}, "mean_basin_volumes_Å3": {"Cs": 33.8, "Rb": 26.2, "Tl": 20.5, "O": 18.4}}, "ground_state": {"method": "r²SCAN+rVV10", "program": "our DFT code", "energy_above_hull_meV_per_atom": 14, "magnetic_order": "none"}, "run_times": {"this_property": ["Our DFT code, r²SCAN+rVV10 single point with Bader charges (14 atoms, 120 k-points): 19 s on 16 vCPUs (Intel Xeon)."]}}